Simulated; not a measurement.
{"formula": "LiAmF4", "space_group": "I4_1/a", "property": "Bader charges", "method": {"name": "r²SCAN, with Bader's analysis of the density", "program": "our DFT code", "known_error": "In our tests on over 100 crystals, our DFT code's and VASP's mean charges of an element differed by 0.01 e in the median, and by about 0.3 e at most, in perchlorates, where our DFT code's match a calculation with all the electrons."}, "notes": ["A Bader charge is not an oxidation state: in a salt it's usually smaller, and in an alloy it also counts how the atoms share the space.", "Our own script averages the atoms' charges, and gives any maximum of the density on a bond between two like atoms of a non-metal or metalloid to those atoms.", "The values leave out spin–orbit coupling.", "The remaining notes are on the crystal's structure and ground state.", "Nearly all the compounds of Am from which the hull is built are copies of like elements' compounds, so a missing competing phase is likelier than usual.", "A partly filled 5f shell has several states in r²SCAN, and a calculation can end in one that is up to 0.1 eV per atom above the lowest, with another gap and another ranking of the magnetic orders. In our tests against measurement, r²SCAN bound trivalent americium too weakly, by about 0.8 eV for each Am atom, and tetravalent by 0.4. So it can make americium divalent where it really isn't.", "The ground state's moments on americium are the spins alone, without the orbital moments that spin–orbit coupling brings. In trivalent americium, the usual kind, the orbital moment cancels the spin, so americium may really have no moment.", "r²SCAN puts the filled 5f levels of americium too high and the empty ones too low, so the real gap may be much wider than r²SCAN's, as it was by 1.5 to 2 eV in our tests of three dioxides.", "With spin–orbit coupling a gap in r²SCAN is usually too narrow, so it needn't be nearer the real one than the gap without.", "r²SCAN can choose the wrong magnetic order, or give one to a crystal that really has none."], "values": {"mean_charges_e": {"Li": 0.92, "Am": 2.33, "F": -0.81}, "mean_basin_volumes_Å3": {"Li": 3.1, "Am": 16.7, "F": 14.6}}, "structure": {"origin_choice": 2, "cell": {"a": 5.267, "c": 11.291}, "sites": [["Li", "4a", 0, 0.25, 0.125], ["Am", "4b", 0, 0.25, 0.625], ["F", "16f", 0.1622, 0.0191, 0.7916]], "relaxed_in": "r²SCAN", "starting_structure": "a guess, made by putting other elements into another crystal's structure, with its cell estimated from like compounds, by learned potentials and a fit to DFT's volumes"}, "ground_state": {"method": "r²SCAN", "program": "our DFT code", "energy_above_hull_meV_per_atom": 19, "magnetic_order": "antiferromagnetic"}, "notes_on_the_results": {"notes": ["The remaining notes are on the crystal's structure and ground state.", "The crystal's relaxation began in space group C2/c with 12 atoms in the primitive cell, and ended within 0.03 Å of the higher symmetry of space group I4_1/a."]}, "run_times": {"this_property": ["Our DFT code, r²SCAN single point with Bader charges (12 atoms, 245 k-points, spin-polarised): 44 s on 16 vCPUs (Intel Xeon)."]}}